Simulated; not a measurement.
{"formula": "Pd2Cu9Au", "space_group": "P4/mmm", "property": "plasma frequency and Fermi velocity", "method": {"name": "r²SCAN", "program": "The DFT code and BoltzTraP2 26.3.1", "known_error": "In our tests on 28 metals, its plasma frequencies missed the measured ones by 13% in the median and were mostly too high, most of all in the magnets Fe and FeSn, at 1.7 and 2.6 times the measured."}, "notes": ["BoltzTraP2 interpolated the bands from 2166 irreducible k-points. The sums over the Fermi surface are at 300 K, without spin–orbit coupling. The plasma frequency is Drude's, unscreened. All electrons are taken to have one mean free path λ, which isn't calculated. Correlations that make electrons heavier are left out."], "structure": {"cell": {"a": 3.694, "c": 11.066}, "sites": [["Pd", "2g", 0, 0, 0.3352], ["Cu", "1c", 0.5, 0.5, 0], ["Cu", "2e", 0, 0.5, 0.5], ["Cu", "2h", 0.5, 0.5, 0.3358], ["Cu", "4i", 0, 0.5, 0.171], ["Au", "1a", 0, 0, 0]], "relaxed_in": "r²SCAN", "starting_structure": "a calculated one from the Alexandria database"}, "values": {"plasma_frequency_eV": 6.55, "rms_fermi_velocity_1e5_m_per_s": 8.39, "resistivity_times_mean_free_path_1e-16_ohm_m2": 10.4, "lowest_plasma_frequency_eV": 6.52, "highest_plasma_frequency_eV": 6.56, "resistivity_times_mean_free_path_along_best_axis_1e-16_ohm_m2": 10.3, "resistivity_times_mean_free_path_along_worst_axis_1e-16_ohm_m2": 10.7}, "ground_state": {"method": "r²SCAN", "program": "dft", "energy_above_hull_meV_per_atom": 1, "magnetic_order": "none"}, "notes_on_the_results": {"notes": ["The plasma frequency is 6.56 eV in the ab plane and 6.52 along c, with a root mean square of 6.55. On their own k-mesh, these sums have 0.29 states per eV and atom at the Fermi level.", "The resistivity times λ is 10.3 × 10⁻¹⁶ Ω m² in the ab plane and 10.7 along c, with a harmonic mean of 10.4."]}, "run_times": {"this_property": ["r²SCAN single point with band energies (12 atoms, 288 k-points, bands at 60 k-points): 26 s on 4 vCPUs (AMD EPYC).", "r²SCAN single point with band energies, 12 runs (12 atoms, 288 k-points): from 16 s (bands at 140 k-points) to 32 s (bands at 430 k-points) on 16 vCPUs (AMD EPYC), summing to 4.5 min.", "BoltzTraP2, band interpolation and Boltzmann transport, 5 runs (12 atoms, 10 bands): from 15 s (140 irreducible k-points) to 54 s (2,166 irreducible k-points) on 4 vCPUs (Intel Xeon), summing to 2.4 min.", "Together these used 84 vCPU-minutes."]}}